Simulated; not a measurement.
{"formula": "CsAgSnBr6", "space_group": "P312", "property": "Bader charges", "method": {"name": "r²SCAN+rVV10, with Bader's analysis of the density", "program": "our DFT code", "known_error": "In our tests on over 100 crystals, our DFT code's and VASP's mean charges of an element differed by 0.01 e in the median, and by about 0.3 e at most, in perchlorates, where our DFT code's match a calculation with all the electrons."}, "notes": ["A Bader charge is not an oxidation state: in a salt it's usually smaller, and in an alloy it also counts how the atoms share the space.", "Our own script averages the atoms' charges, and gives any maximum of the density on a bond between two like atoms of a non-metal or metalloid to those atoms.", "The values leave out spin–orbit coupling.", "The remaining notes are on the crystal's structure and ground state.", "r²SCAN+rVV10 puts Cu's and Ag's filled d levels too high, so such a compound's gap is typically 1 to 2 eV too narrow, and can close."], "structure": {"cell": {"a": 7.066, "c": 8.021}, "sites": [["Cs", "1a", 0, 0, 0], ["Ag", "1d", "1/3", "2/3", 0.5], ["Sn", "1f", "2/3", "1/3", 0.5], ["Br", "6l", 0.3722, 0.0236, 0.6905]], "relaxed_in": "r²SCAN+rVV10", "starting_structure": "a calculated one from the Alexandria database"}, "values": {"mean_charges_e": {"Cs": 0.88, "Ag": 0.54, "Sn": 1.81, "Br": -0.54}, "mean_basin_volumes_Å3": {"Cs": 39.5, "Ag": 20.0, "Sn": 14.7, "Br": 38.6}}, "ground_state": {"method": "r²SCAN+rVV10", "program": "our DFT code", "energy_above_hull_meV_per_atom": 84, "magnetic_order": "none"}, "notes_on_the_results": {"notes": ["The basins leave out 12% of the cell, where the density is under 0.001 electrons per bohr³."]}, "run_times": {"this_property": ["Our DFT code, r²SCAN+rVV10 single point with Bader charges (9 atoms, 150 k-points): 48 s on 4 vCPUs (Intel Xeon)."]}}